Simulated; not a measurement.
{"formula": "MnTiO3", "space_group": "R3c", "property": "refractive index and optical absorption", "method": {"name": "r²SCAN+U by independent particles, moved to HSE06's gap, without excitons, local fields, phonons or spin–orbit coupling", "program": "dft", "known_error": "We have no test on magnets, and in our tests on 54 other crystals with direct gaps over 1.2 eV, it missed the refractive index measured below the gap by 3% on average."}, "notes": ["In a magnet one shift for all transitions is crude, and those within an ion's own shell, which colour many such crystals, are missing.", "The onsets share the error of HSE06's gap. In our tests on 44 magnetic insulators of 3d metals, HSE06 missed the measured gap, mostly an edge of absorption, by 0.7 eV on average, and was usually too wide.", "Coordinates of k are in the reciprocal axes of the conventional cell.", "The remaining notes are on the crystal's structure and ground state.", "The measured crystal that matches it was made under high pressure, and may be only metastable at normal pressure.", "A real form can lie above another if it is made at high pressure or temperature. DFT can also misrank two forms, as r²SCAN puts rutile above anatase, and hcp Co above bcc.", "In our tests on oxides of divalent Mn or Ni, the gap in r²SCAN with a U was mostly too narrow, by up to 1.8 eV.", "r²SCAN+U can choose the wrong magnetic order, or give one to a crystal that really has none."], "caution": "The crystal's structure or ground state is in some doubt; see the notes after the results.", "structure": {"cell": {"a": 5.203, "c": 13.777}, "sites": [["Mn", "6a", 0, 0, 0], ["Ti", "6a", 0, 0, 0.2219], ["O", "18b", 0.0568, 0.342, 0.2851]], "relaxed_in": "r²SCAN+U (U = 1.7 eV on Mn and 1.4 eV on Ti)", "starting_structure": "a measured one from the Crystallography Open Database"}, "values": {"refractive_index_at_long_wavelengths": 2.27, "electronic_permittivity": 5.16, "refractive_index_at_589_nm": 2.39, "refractive_index_at_589_nm_by_polarisation": {"across c": 2.44, "along c": 2.28}, "birefringence_at_long_wavelengths": 0.132, "birefringence_at_589_nm": 0.154, "abbe_number": 13, "onset_of_direct_absorption_at_1_per_μm_eV": 3.33, "onset_above_band_gap_eV": 0.02, "onset_of_direct_absorption_at_10_per_μm_eV": 3.38, "direct_absorption_at_589_nm_per_μm": 0, "efficiency_of_an_ideal_solar_cell_0.5_μm_thick_by_direct_absorption_percent": 2.1}, "measured": ["Measured on MnTiO3 (pyrophanite): refractive index 2.48 (at 589 nm, anisotropic crystal).", "Measured on MnTiO3 (pyrophanite, R-3): refractive index 2.481 (single crystal, at 589 nm, in the basal plane, natural mineral).", "Measured on MnTiO3 (pyrophanite, R-3): refractive index 2.21 (single crystal, at 589 nm, along c, natural mineral).", "Measured on MnTiO3 (pyrophanite, R-3): refractive index 2.48 (at 589 nm, in the basal plane).", "Measured on MnTiO3 (pyrophanite, R-3): refractive index 2.21 (at 589 nm, along c).", "Measured on MnTiO3 (pyrophanite): refractive index 2.48 (at 589 nm, single listed index).", "Measured on MnTiO3 (pyrophanite, R-3): refractive index 2.21 (single crystal, at 589 nm, along c, relative to air).", "Measured on MnTiO3 (pyrophanite, R-3): size of the birefringence 0.27 (at 589 nm)."], "ground_state": {"method": "r²SCAN+U", "program": "dft", "energy_above_hull_meV_per_atom": 37, "magnetic_order": "antiferromagnetic"}, "notes_on_the_results": {"notes": ["Every transition is moved up by 0.94 eV, which makes the least direct gap 3.33 eV, as in HSE06. That is also its band gap, to within 0.02 eV.", "The transition across r²SCAN+U's least direct gap, at a point near k = (0.22, 0.06, 0.2), is weak: its Kane energy 2|p|²/m is 0.06 eV, as a mean over polarisations (0.07 across c and 0.05 along c). No transition at that point up to 3.0 eV higher has a mean Kane energy of 1 eV. But absorption is strong just above that gap, so the transition across the least direct gap doesn't describe the edge.", "Up to 10 eV, the mean ε₂, smoothed, has peaks of 4.0 at 3.6 eV, 3.2 at 5.0 eV, 6.2 at 6.4 eV and 6.4 at 8.4 eV.", "The remaining notes are on the crystal's structure and ground state.", "The crystal lies 37 meV per atom above another structure of this formula, a measured one (COD 9007384) in space group R-3."]}, "run_times": {"this_property": ["HSE06 single point with band energies (10 atoms, 4×4×4 k-mesh, bands at 7 k-points, spin-polarised): 33 s on 16 vCPUs (AMD EPYC).", "r²SCAN+U single point with independent-particle optics, 2 runs (10 atoms, 7×7×7 k-mesh, spin-polarised): 59 s (1 k-point for the optics, 34 empty bands) and 18 min (47 empty bands) on 4 vCPUs (AMD EPYC).", "Together these used 86 vCPU-minutes."]}}